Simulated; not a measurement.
{"material": "amorphous Ta₇₅Ba₁₇Hf₈ oxide", "family": "optical oxide films and glasses", "design": {"base": "Ta", "second": "Hf", "second_percent": 8, "third": "Ba", "third_percent": 17, "fourth": null, "fourth_percent": 0}, "nominal_atomic_percent": {"Ba": 5.3, "Hf": 2.5, "O": 68.8, "Ta": 23.4}, "method": "One cell of this glass, which learned potentials quenched from the melt and DFT then relaxed. One cell's values scatter about the glass's. Springs kept the hot anions from pairing. So fast a quench leaves more disorder than a real glass has, and the composition may really crystallise or unmix. VASP then calculated the cells in r²SCAN+rVV10 at one k-point, without spin. A cell counts as relaxed if no force is over 0.15 eV/Å. A learned potential proposes how the ions follow a strain or a field, and directions in which it slides are pinned. That can leave one cell's modulus a fifth too high. The moduli are Voigt's averages, an upper bound. Neighbours are counted within 1.32 times the cation's usual distance to its three nearest anions, and their means are over the cations. The mean bond length averages each kind of bond's median. The formation energy is from the elements' crystals and molecules, whose runs had their own cutoff and k-meshes, with no correction. The electrons' responses are plain r²SCAN's. The spectrum is of independent electrons on a finer mesh, with the empty bands raised by HSE06's shift. Tauc's line is fitted where α is 30,000 to 200,000 per cm, and no gap is given where it ends well below the cells' lowest transitions. The index is at 633 nm, from ε∞ in a finite field, with that spectrum's dispersion.", "check_against_measurements": {"summary": "Against measurements on dense films and bulk glasses of oxides and oxynitrides, this method's mean error, and its root-mean-square error in a change, were: density 1% low and 5% (45 cases); Young's modulus 18% low and 21% (29 cases); index 1% high and 3% (34 cases); dielectric constant κ 3% low and 37% (76 cases); Tauc gap 13% low and 23% (31 cases, and 1 with no value). Over amorphous materials of all sorts, they were 1% high and 2% for 50 bond lengths, and 1% high and 13% for 53 coordination numbers. No formation energy or thermal conductivity was compared.", "properties": {"density": {"bar": "met", "least_change_taken_as_resolved": "12%"}, "Young's modulus": {"bar": "missed, with an error in a change of 21% (23% among films), against a bar of 11% and 64% for predicting no change", "least_change_taken_as_resolved": "26%"}, "refractive index": {"bar": "missed, with an error in a change of 4.1% among films, against a bar of 3.5% and 19% for predicting no change", "least_change_taken_as_resolved": "7%"}, "dielectric constant κ": {"bar": "missed, with an error in a change of 37% (45% among films), against a bar of 15% and 90% for predicting no change", "least_change_taken_as_resolved": "57%"}, "Tauc gap": {"bar": "missed, with an error in a change of 23%, against a bar of 9% and 39% for predicting no change", "least_change_taken_as_resolved": "26%"}, "mean bond length": {"bar": "missed, with an error in a change of 2.7% among films, against a bar of 2% and 22% for predicting no change", "least_change_taken_as_resolved": "4%"}, "mean coordination number": {"bar": "missed, with an error in a change of 13% (15% among films), against a bar of 10% and 69% for predicting no change", "least_change_taken_as_resolved": "17%"}}}, "atoms_in_the_cell": {"Ba": 6, "Hf": 2, "O": 70, "Ta": 24}, "density_g_per_cm3": 7.523, "youngs_modulus_gpa": 87.097, "mean_coordination": 6.25, "mean_bond_length_angstrom": 2.195, "formation_energy_ev_per_atom": -3.16, "static_dielectric_constant": 19.408, "refractive_index": 2.056, "tauc_gap_ev": 4.838, "bulk_modulus_gpa": 62.946, "shear_modulus_gpa": 34.307, "electronic_dielectric_constant": 4.069, "hse06_gap_between_levels_at_gamma_ev": 4.782, "failures": [], "structure_from_the_learned_potential": {"cubic_cell_side_angstrom": 11.447, "positions_angstrom": {"Ba": [[8.672, 2.563, 5.344], [2.683, 5.897, 5.064], [5.882, 6.018, 2.005], [2.077, 8.634, 0.018], [6.918, 7.067, 5.592], [6.671, 0.212, 1.969]], "Hf": [[0.337, 0.082, 7.852], [0.024, 2.136, 0.858]], "O": [[1.063, 10.693, 1.738], [6.31, 10.186, 10.831], [0.815, 0.393, 5.598], [5.733, 11.213, 8.447], [4.925, 9.08, 7.1], [7.918, 7.46, 3.089], [11.2, 3.028, 5.629], [6.498, 1.994, 3.947], [6.87, 5.418, 7.748], [6.018, 7.88, 9.243], [2.684, 10.718, 3.906], [7.411, 3.058, 0.935], [0.03, 10.237, 9.475], [1.761, 10.194, 7.234], [7.146, 7.916, 0.536], [4.534, 6.376, 6.859], [10.124, 2.904, 10.802], [10.302, 3.546, 1.713], [3.421, 0.854, 9.221], [4.976, 0.765, 5.951], [9.245, 9.754, 2.065], [5.552, 4.608, 11.423], [0.141, 7.475, 10.213], [8.733, 5.844, 1.062], [5.74, 10.096, 4.615], [0.739, 5.883, 6.966], [1.964, 7.607, 2.941], [11.187, 6.201, 4.378], [11.28, 1.358, 3.194], [4.469, 5.813, 9.242], [3.303, 11.069, 0.174], [5.392, 1.194, 11.252], [5.373, 3.668, 6.003], [3.114, 8.807, 5.367], [9.206, 5.837, 6.613], [9.537, 8.323, 5.291], [1.245, 1.827, 7.956], [8.549, 7.092, 9.324], [1.929, 1.708, 1.656], [3.818, 6.763, 0.332], [3.935, 3.141, 10.444], [1.415, 3.698, 3.411], [2.414, 7.418, 8.565], [4.291, 9.947, 2.144], [7.721, 0.219, 6.274], [3.917, 9.381, 9.614], [9.348, 8.687, 11.151], [10.291, 0.556, 0.957], [10.579, 5.243, 8.986], [2.955, 4.346, 1.157], [8.781, 3.41, 7.78], [4.424, 3.96, 3.527], [5.878, 3.279, 8.829], [7.442, 9.304, 6.476], [0.731, 8.186, 5.498], [4.123, 1.385, 2.683], [10.765, 7.576, 1.854], [8.172, 4.328, 10.131], [10.063, 0.971, 8.533], [10.396, 10.464, 6.773], [1.224, 2.31, 10.659], [9.295, 11.262, 4.114], [2.859, 2.23, 4.782], [1.907, 5.066, 9.939], [10.792, 7.855, 7.853], [8.579, 9.651, 9.017], [4.838, 7.45, 3.825], [3.314, 3.718, 7.902], [0.093, 9.75, 3.822], [7.572, 1.685, 10.003]], "Ta": [[5.017, 4.584, 7.703], [2.474, 2.46, 9.254], [3.692, 5.165, 10.918], [4.292, 9.205, 3.917], [6.014, 2.87, 10.657], [10.265, 8.834, 9.453], [8.825, 7.841, 1.562], [2.989, 3.166, 2.564], [8.625, 5.412, 8.525], [1.565, 9.94, 5.423], [9.111, 2.33, 9.258], [10.7, 6.892, 6.161], [4.654, 11.061, 10.095], [10.6, 10.997, 2.565], [0.891, 2.089, 4.657], [4.89, 2.272, 4.786], [4.29, 7.791, 8.331], [7.363, 8.712, 10.224], [8.983, 10.173, 5.687], [8.913, 4.072, 0.538], [2.847, 11.394, 1.986], [0.259, 7.792, 3.45], [6.028, 10.73, 6.663], [0.783, 6.219, 8.908]]}}, "structure_relaxed_by_dft": {"cubic_cell_side_angstrom": 11.361, "positions_angstrom": {"Ba": [[8.593, 2.593, 5.258], [2.666, 5.746, 5.02], [5.837, 5.975, 1.977], [1.958, 8.631, 11.284], [6.835, 7.075, 5.558], [6.692, 0.148, 1.821]], "Hf": [[0.399, 0.098, 7.901], [11.349, 2.171, 0.941]], "O": [[1.023, 10.568, 1.743], [6.213, 10.131, 10.69], [0.838, 0.436, 5.639], [5.602, 11.224, 8.324], [5.015, 8.961, 7.101], [7.941, 7.251, 3.131], [11.125, 3.113, 5.596], [6.524, 1.93, 3.814], [6.813, 5.375, 7.647], [5.952, 7.743, 9.293], [2.67, 10.642, 3.911], [7.274, 3.07, 0.951], [0.086, 10.083, 9.474], [1.83, 10.146, 7.279], [7.067, 8.002, 0.672], [4.473, 6.31, 6.772], [10.025, 2.907, 10.793], [10.127, 3.541, 1.8], [3.221, 0.872, 9.146], [4.927, 0.699, 5.768], [9.099, 9.712, 2.121], [5.485, 4.623, 11.287], [0.069, 7.302, 10.15], [8.701, 5.87, 0.967], [5.723, 9.854, 4.606], [0.74, 5.774, 6.871], [2.12, 7.748, 2.955], [11.207, 6.188, 4.272], [11.227, 1.353, 3.188], [4.442, 5.731, 9.115], [3.243, 10.966, 0.164], [5.297, 1.185, 11.135], [5.423, 3.611, 5.862], [3.159, 8.777, 5.438], [9.145, 5.76, 6.515], [9.519, 8.277, 5.245], [1.118, 1.945, 7.901], [8.511, 7.042, 9.208], [1.918, 1.665, 1.644], [3.706, 6.762, 0.253], [3.897, 3.114, 10.33], [1.334, 3.67, 3.304], [2.378, 7.29, 8.579], [4.299, 9.901, 2.144], [7.693, 0.251, 6.236], [3.857, 9.319, 9.48], [9.267, 8.586, 11.084], [10.171, 0.582, 0.98], [10.483, 5.083, 8.882], [2.876, 4.337, 1.099], [8.68, 3.321, 7.711], [4.421, 3.94, 3.41], [5.836, 3.221, 8.716], [7.475, 9.254, 6.508], [0.793, 8.114, 5.478], [4.101, 1.383, 2.695], [10.773, 7.655, 1.83], [8.065, 4.267, 10.036], [10.017, 0.905, 8.597], [10.402, 10.366, 6.814], [1.159, 2.307, 10.64], [9.262, 11.243, 4.134], [2.838, 2.339, 4.764], [1.883, 4.831, 9.744], [10.764, 7.732, 7.778], [8.512, 9.614, 8.988], [4.762, 7.286, 3.81], [3.289, 3.676, 7.73], [0.099, 9.735, 3.892], [7.511, 1.632, 9.986]], "Ta": [[4.988, 4.51, 7.55], [2.344, 2.572, 9.193], [3.643, 5.142, 10.785], [4.219, 9.05, 3.878], [5.954, 2.864, 10.552], [10.177, 8.716, 9.368], [8.783, 7.806, 1.61], [2.94, 3.149, 2.5], [8.556, 5.343, 8.421], [1.592, 9.89, 5.468], [9.039, 2.298, 9.226], [10.637, 6.817, 6.052], [4.529, 11.047, 9.955], [10.521, 10.933, 2.574], [0.898, 2.116, 4.674], [4.904, 2.218, 4.622], [4.275, 7.699, 8.318], [7.302, 8.67, 10.201], [8.98, 10.133, 5.697], [8.803, 4.062, 0.554], [2.827, 11.284, 1.987], [0.376, 7.825, 3.419], [6.001, 10.635, 6.584], [0.755, 6.108, 8.798]]}}, "run_times": ["melt and quench on the learned potential PET-MAD-S 1.6 (with VASP's single points, to correct its pressure), 6 runs (102 to 103 atoms): 7,600 to 17,518 s each on 4 vCPUs (AMD EPYC).", "r²SCAN+rVV10 relaxation in VASP, 6 runs (102 to 103 atoms): 505 to 1,487 s each on 16 vCPUs (Intel Xeon).", "r²SCAN response to a field in VASP, 4 runs (102 to 103 atoms): 2,465 to 3,324 s each on 16 vCPUs (AMD EPYC, Intel Xeon).", "r²SCAN+rVV10 force constants in VASP, 4 runs (102 to 103 atoms): 649 to 1,042 s each on 16 vCPUs (AMD EPYC, Intel Xeon).", "r²SCAN+rVV10 elastic constants in VASP, 6 runs (102 to 103 atoms): 1,396 to 2,031 s each on 16 vCPUs (AMD EPYC, Intel Xeon).", "HSE06 levels in VASP, 4 runs (102 to 103 atoms): 281 to 562 s each on 16 vCPUs (AMD EPYC, Intel Xeon).", "r²SCAN optical spectrum in VASP, 4 runs (102 to 103 atoms): 782 to 1,132 s each on 16 vCPUs (AMD EPYC, Intel Xeon)."]}